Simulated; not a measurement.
{"title": "The residual resistivity of NiSi (MnP type) with Hf on sites of Si, 3.1 for each 100 of all its sites, which is 6% of its Si sites", "composition, at.%": {"Ni": 50.0, "Si": 46.9, "Hf": 3.1}, "the perfect crystal": "NiSi (MnP type), Pnma (62)", "series": ["The residual resistivity of NiSi (MnP type) with Hf on sites of Si", "The residual resistivity of NiSi (MnP type) with defects, about 3 for each 100 of all the crystal's sites", "The residual resistivity of silicides with Hf on sites of Si, about 3 for each 100 of all the crystal's sites"], "method": "The Kubo–Greenwood formula, summed by our own script on the levels and velocities of plane-wave PAW DFT in VASP 6.6.1, in r²SCAN, PBEsol and LDA, all on structures that PBEsol relaxed at 400 eV on 2×2×2 k-points. Each method has one self-consistent run on each cell, on 8 other inequivalent k-points, at 400 eV, with a Gaussian smearing of 0.1 eV and the PBE PAW datasets Si, Ni and Hf_pv. These cells have no spin, since PBEsol, begun with parallel moments, had kept none over 0.15 μB by the end of its relaxation, though its iterations can lose weak ones. A periodic cell conducts perfectly by itself, so each one's conductivity, as a mean over directions, was summed with an added scattering rate η of 0.1 to 0.5 eV (a Lorentzian's half width), and fitted to 1/(ρ + aη) + cη. The result is the cells' mean ρ, and the extrapolation is our own. The atoms are at rest, so it leaves out phonons, as well as grain boundaries, surfaces, spin–orbit coupling and localisation beyond the cell.", "structures found by": "Three supercells of different shapes each had 96 Ni and 96 Si sites. In each, 6 random Si atoms were replaced by Hf. Each cell was shaken and relaxed on the learned potential PET-MAD, and PBEsol then relaxed its atoms and its cell. The disorder is frozen in, and wasn't annealed. We didn't calculate whether the crystal would hold so much, or would hold it in this form, so a real film may instead have other defects, clusters or a second phase.", "our tests": "We compared about 680 of our results with about 3 defects for each 100 sites, in PBEsol, with the dilute limit by another method and program, which they needn't match exactly. In hosts with ample carriers, about 530 defects with no spin gave a median of 0.99 times that limit, with four fifths between 0.78 and 1.22 times, and all between 0.3 and 2.5. Another 70 weak scatterers, whose limit is under 5 µΩ·cm, gave 0.8 to 2.3 times, and 34 that were run with spin 0.2 to 1.9. In semimetals and other hosts with few carriers, 46 gave 0.1 to 3.3 times. That leaves out the cases that we call unresolved and ten whose guests lay in another place, and no larger amount was compared. The functionals share these errors, so their spread is no bound on them.", "lab check": "This method narrowly passed its lab check on crystals. r²SCAN (or PBEsol, for three with moments) was off by a factor of 1.32 on average, where our limit for passing is 1.35, against the measured residual resistivities of 21 crystals with 2 to 26% of vacancies or solutes. It gave 0.6 to 1.3 times the measured value, but 3.5 times for one nitride whose perfect crystal is unstable. It put in the right order all ten pairs that differ only in amount, and whose measured values differ by over 20%. None had interstitials or exchanged atoms, and none was of NiAl, TiN, Ru, Mo, Rh or Ir.", "doubts": ["Some of these results are doubtful; see the notes after them."], "results": {"r²SCAN": {"the residual resistivity, in µΩ·cm": 63.6, "the same from each cell alone, µΩ·cm": [61.7, 81.6, 47.5], "the same from η of 0.2 to 0.6 eV, µΩ·cm": 69.3, "the same for the perfect crystal, which should give zero, µΩ·cm": 0.9, "states at the Fermi level, per eV and atom": 0.28, "the perfect crystal's states there": 0.26}, "PBEsol": {"the residual resistivity, in µΩ·cm": 63.3, "the same from each cell alone, µΩ·cm": [60.7, 80.7, 48.5], "the same from η of 0.2 to 0.6 eV, µΩ·cm": 69.1, "the same for the perfect crystal, which should give zero, µΩ·cm": 1.0, "states at the Fermi level, per eV and atom": 0.3, "the perfect crystal's states there": 0.27}, "LDA": {"the residual resistivity, in µΩ·cm": 63.8, "the same from each cell alone, µΩ·cm": [61.0, 81.2, 49.1], "the same from η of 0.2 to 0.6 eV, µΩ·cm": 69.6, "the same for the perfect crystal, which should give zero, µΩ·cm": 0.9, "states at the Fermi level, per eV and atom": 0.3, "the perfect crystal's states there": 0.27}}, "the methods' range, as % of their mean": 1, "the resistivity over the number of defects for each 100 of all the sites, µΩ·cm": {"r²SCAN": 20, "PBEsol": 20, "LDA": 20}, "each element's rough share of the states at the Fermi level within the atoms' spheres, in r²SCAN, %": {"Ni": 78, "Si": 16, "Hf": 6}, "the relaxed cells, in PBEsol": {"density, g/cm³": 6.64, "the perfect crystal's density, g/cm³": 6.09, "swelling over the perfect crystal with as many sites, % by volume (unsure by 0.5 points or more)": 1.7, "the largest principal strain of any cell against the perfect crystal, at equal volumes, % (unsure by up to 2 points)": 2.6, "rms move of the atoms from their sites, Å": 0.19, "shortest and typical distance from an atom of the first element to the nearest of the second, Å": {"Hf–Hf": [2.97, 4.37], "Hf–Si": [2.64, 2.76], "Hf–Ni": [2.43, 2.45], "Si–Si": [2.46, 2.65], "Si–Ni": [2.19, 2.27], "Ni–Ni": [2.38, 2.6]}}, "the first cell": {"vectors, Å": [[-0.027, 6.814, -10.982], [-10.301, -6.805, -5.51], [-10.283, 6.814, 5.467]], "atoms, Å": [["Si", -14.52, 0.88, -5.0], ["Si", -13.85, 2.57, -2.25], ["Si", -11.17, 2.58, -0.66], ["Si", -12.02, 0.91, -3.27], ["Si", -14.54, 0.99, 0.53], ["Si", -13.83, 9.34, -7.9], ["Si", -11.23, 9.3, -6.06], ["Si", -11.93, 7.65, -8.76], ["Si", -14.6, 4.27, -10.43], ["Si", -13.81, 6.0, -7.75], ["Si", -11.34, 6.0, -6.0], ["Si", -12.05, 4.28, -8.8], ["Si", -14.6, 4.27, -5.08], ["Si", -13.87, 5.96, -2.27], ["Si", -11.26, 6.0, -0.45], ["Si", -12.02, 4.28, -3.3], ["Si", -3.48, -0.82, -2.23], ["Si", -11.17, 12.74, -5.97], ["Si", -11.92, 4.28, 2.15], ["Si", -14.59, 7.68, -5.06], ["Si", -3.47, 2.55, -7.8], ["Si", -11.18, 9.3, -0.47], ["Si", -12.0, 7.62, -3.24], ["Si", -9.44, -2.41, -5.09], ["Si", -8.65, -0.77, -2.28], ["Si", -5.95, 5.86, -11.33], ["Si", -6.78, -2.46, -3.16], ["Si", -9.34, 0.94, -10.41], ["Si", -6.06, 2.56, -5.96], ["Si", -6.83, 0.86, -8.82], ["Si", -9.33, 0.87, -5.04], ["Si", -6.04, 2.6, -0.4], ["Si", -6.85, 0.87, -3.17], ["Si", -9.36, 0.81, 0.39], ["Si", -8.67, 9.33, -7.87], ["Si", -6.05, 9.28, -6.01], ["Si", -9.52, 4.18, -10.54], ["Si", -8.66, 5.84, -7.79], ["Si", -5.92, 6.1, -6.01], ["Si", -6.69, 4.35, -8.63], ["Si", -9.34, 4.3, -5.07], ["Si", -8.67, 5.98, -2.4], ["Si", -5.92, 6.0, -0.42], ["Si", -6.8, 4.35, -3.3], ["Si", -9.42, 4.39, 0.36], ["Si", -8.55, 5.95, 3.2], ["Si", -16.59, 5.96, -11.37], ["Si", -6.78, 4.18, 2.26], ["Si", -9.45, 7.55, -5.15], ["Si", -8.6, 9.18, -2.25], ["Si", -16.38, 2.52, -6.05], ["Si", -6.71, 7.63, -3.15], ["Si", -9.36, 7.64, 0.49], ["Si", -18.91, 2.64, -2.3], ["Si", -16.4, 2.56, -0.49], ["Si", -17.07, 0.88, -3.22], ["Si", -9.44, 10.73, -5.07], ["Si", -19.04, 5.92, -7.4], ["Si", -16.48, 5.94, -6.17], ["Si", -4.25, 0.9, -5.06], ["Si", -3.49, 2.53, -2.23], ["Si", -11.24, -4.19, -6.03], ["Si", -1.61, 0.89, -3.13], ["Si", -4.14, 0.86, 0.64], ["Si", -13.73, 2.59, -13.21], ["Si", -11.24, 2.6, -11.51], ["Si", -11.88, 0.87, -14.25], ["Si", -4.14, 4.2, -10.54], ["Si", -3.34, 5.93, -7.68], ["Si", -11.17, -0.88, -11.54], ["Si", -1.58, 4.17, -8.73], ["Si", -4.19, 4.2, -4.97], ["Si", -13.77, -0.86, -7.79], ["Si", -11.27, -0.84, -5.97], ["Si", -11.96, -2.57, -8.76], ["Si", -14.47, -2.51, -5.05], ["Si", -13.8, -0.84, -2.24], ["Si", -11.3, 5.97, -11.45], ["Si", -11.98, -2.48, -3.21], ["Si", -14.45, 0.84, -10.55], ["Si", -13.81, 2.56, -7.79], ["Si", -11.24, 2.57, -6.1], ["Si", -12.0, 0.84, -8.77], ["Si", -9.49, -5.68, -5.04], ["Si", -8.65, 2.69, -13.23], ["Si", -6.08, 2.61, -11.51], ["Si", -9.38, -2.6, -10.5], ["Si", -8.67, -0.82, -7.87], ["Si", -5.95, -0.85, -5.96], ["Si", -17.09, 4.26, -3.31], ["Ni", -15.42, 0.78, -1.68], ["Ni", -12.94, 2.59, -4.52], ["Ni", -10.39, 2.59, -3.84], ["Ni", -12.89, 0.87, -1.05], ["Ni", -15.47, 7.64, -7.23], ["Ni", -12.72, 2.47, 0.94], ["Ni", -10.32, 2.57, 1.61], ["Ni", -12.88, 7.71, -6.57], ["Ni", -15.44, 4.25, -7.31], ["Ni", -12.98, 6.01, -9.97], ["Ni", -10.41, 5.95, -9.31], ["Ni", -12.9, 4.27, -6.57], ["Ni", -15.4, 4.24, -1.72], ["Ni", -13.01, 5.98, -4.5], ["Ni", -10.41, 5.94, -3.85], ["Ni", -12.82, 4.3, -1.07], ["Ni", -5.03, 4.27, -12.76], ["Ni", -12.89, 6.13, 1.04], ["Ni", -10.31, 5.99, 1.75], ["Ni", -12.77, 11.03, -6.6], ["Ni", -5.12, 0.91, -7.26], ["Ni", -12.91, 9.31, -4.51], ["Ni", -10.35, 9.2, -3.77], ["Ni", -12.82, 7.67, -1.06], ["Ni", -10.29, 4.35, -12.72], ["Ni", -7.75, -0.9, -4.46], ["Ni", -5.23, -0.6, -3.7], ["Ni", -7.69, 4.35, -12.02], ["Ni", -10.33, 0.75, -7.26], ["Ni", -7.76, 2.72, -9.92], ["Ni", -5.21, 2.59, -9.28], ["Ni", -7.59, 0.61, -6.51], ["Ni", -10.38, 0.75, -1.77], ["Ni", -7.8, 2.58, -4.5], ["Ni", -5.23, 2.53, -3.74], ["Ni", -7.45, 0.64, -0.86], ["Ni", -10.24, 7.6, -7.29], ["Ni", -7.94, 2.75, 0.81], ["Ni", -5.04, 2.7, 1.77], ["Ni", -7.68, 7.59, -6.66], ["Ni", -10.43, 4.39, -7.26], ["Ni", -7.92, 5.65, -10.0], ["Ni", -4.96, 5.82, -9.2], ["Ni", -7.43, 4.48, -6.35], ["Ni", -10.35, 4.43, -1.81], ["Ni", -7.71, 6.14, -4.51], ["Ni", -5.14, 5.95, -3.79], ["Ni", -7.58, 4.6, -1.02], ["Ni", -10.25, 11.06, -7.24], ["Ni", -7.71, 5.97, 1.1], ["Ni", -15.48, -0.86, -3.76], ["Ni", -7.63, 10.85, -6.53], ["Ni", -10.27, 7.6, -1.74], ["Ni", -7.8, 9.0, -4.54], ["Ni", -15.49, 2.47, -9.31], ["Ni", -7.65, 7.48, -0.98], ["Ni", -10.19, 7.67, 3.79], ["Ni", -18.05, 2.5, -4.49], ["Ni", -15.49, 2.57, -3.81], ["Ni", -17.94, 1.03, -1.04], ["Ni", -10.19, 10.94, -1.74], ["Ni", -18.99, 5.94, -11.02], ["Ni", -15.44, 6.05, -9.28], ["Ni", -17.98, 4.1, -6.53], ["Ni", -5.05, 0.89, -1.6], ["Ni", -2.6, 2.5, -4.44], ["Ni", -10.33, -4.26, -9.25], ["Ni", -2.5, 0.84, -0.95], ["Ni", -4.96, 7.69, -7.28], ["Ni", -12.85, -4.21, -4.45], ["Ni", -10.37, -4.09, -3.75], ["Ni", -12.72, 0.86, -12.03], ["Ni", -4.99, 4.25, -7.16], ["Ni", -2.52, 5.91, -9.91], ["Ni", -10.31, -0.86, -14.69], ["Ni", -2.47, 4.18, -6.5], ["Ni", -5.08, 4.24, -1.73], ["Ni", -12.89, -0.88, -10.01], ["Ni", -10.37, -0.86, -9.34], ["Ni", -12.82, -2.54, -6.55], ["Ni", -15.43, 4.32, -12.65], ["Ni", -12.94, -0.81, -4.47], ["Ni", -10.38, -0.77, -3.79], ["Ni", -12.89, 4.29, -11.97], ["Ni", -15.33, 0.86, -7.21], ["Ni", -12.95, 2.55, -10.0], ["Ni", -10.46, 2.55, -9.25], ["Ni", -12.85, 0.86, -6.55], ["Ni", -10.19, 0.92, -12.7], ["Ni", -7.87, -3.95, -4.51], ["Ni", -15.84, 9.2, -9.09], ["Ni", -7.71, 1.0, -11.96], ["Ni", -10.27, -2.5, -7.26], ["Ni", -7.8, -0.88, -10.05], ["Ni", -15.53, 5.97, -3.84], ["Ni", -7.67, -2.41, -6.59], ["Hf", -14.53, 4.17, 0.8], ["Hf", -8.62, 2.64, -7.45], ["Hf", -8.62, 2.57, -1.95], ["Hf", -6.78, 7.62, -9.11], ["Hf", -17.45, 4.41, -9.1], ["Hf", -17.62, 7.37, -9.09]]}, "notes_on_the_results": {"doubts": ["In r²SCAN the cells differ so much that the value is over 15% unsure.", "In the relaxation up to 3 of a cell's atoms on sites moved by over 0.6 Å, so many of its defects may have changed their form, and the name says only how they began."]}, "run_times": ["relaxations with the learned potential PET-MAD, and not DFT, 4 runs (192 atoms): 35 to 2,203 s each on 4 vCPUs (AMD EPYC).", "PBEsol test for moments, in VASP, 4 runs (192 atoms): 892 to 2,598 s each on 32 vCPUs (AMD EPYC, Intel Xeon).", "PBEsol relaxation, in VASP, 4 runs (192 atoms): 1,299 to 4,172 s each on 32 vCPUs (AMD EPYC, Intel Xeon).", "r²SCAN single point with optical matrix elements, in VASP, 6 runs (192 atoms): 1,381 to 4,483 s each on 32 vCPUs (AMD EPYC, Intel Xeon).", "PBEsol single point with optical matrix elements, in VASP, 6 runs (192 atoms): 1,241 to 2,756 s each on 32 vCPUs (AMD EPYC, Intel Xeon).", "LDA single point with optical matrix elements, in VASP, 6 runs (192 atoms): 884 to 3,210 s each on 32 vCPUs (AMD EPYC, Intel Xeon)."]}